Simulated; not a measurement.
{"formula": "BaGa2GeSe6", "space_group": "P1", "property": "band gap", "method": {"name": "HSE06, without phonons or spin–orbit coupling, but for the values that name the coupling", "program": "dft", "known_error": "In our tests on 150 semiconductors to which it gave 1 to 4 eV, HSE06 missed the measured gap by 0.3 eV on average, and was up to about 1 eV too narrow in ionic ones."}, "notes": ["HSE06's band edges were sought on its k-mesh, at points where the ground state's bands lie at or near their edges, and where its own levels pointed to a narrower gap. So a place that symmetry doesn't fix is usually taken from those bands, and is only rough.", "In our tests on 16 gaps under 4 eV, HSE06 with the coupling was 0.2 eV narrower than measured on average, and it can be 1 eV narrower in an ionic crystal.", "Coordinates of k are in the reciprocal axes of the conventional cell."], "values": {"band_gap_eV": 2.78, "gap_type": "indirect", "valence_top_at": "Γ", "conduction_bottom_at": "near k = (0.21, 0.41, −0.45)", "least_direct_gap_eV": 2.88, "least_direct_gap_at": "Γ", "band_gap_with_spin_orbit_eV": 2.7}, "measured": ["Measured on BaGa2GeSe6 (trigonal, R3): band gap 2.22 eV.", "Measured on BaGa2GeSe6 (alloy, R3): band gap 2.22 eV.", "Measured on BaGa2GeSe6 (R3): band gap 2.81 eV."], "structure": {"cell": {"a": 6.482, "b": 6.543, "c": 6.621, "alpha": 99.33, "beta": 102.23, "gamma": 99.08}, "sites": [["Ba", "1a", 0, 0, 0], ["Ga", "1a", 0.5412, 0.394, 0.8313], ["Ga", "1a", 0.806, 0.5329, 0.4162], ["Ge", "1a", 0.389, 0.8206, 0.5576], ["Se", "1a", 0.1259, 0.5893, 0.2783], ["Se", "1a", 0.2496, 0.1347, 0.5843], ["Se", "1a", 0.4455, 0.7372, 0.8956], ["Se", "1a", 0.5755, 0.2554, 0.1467], ["Se", "1a", 0.7219, 0.881, 0.4672], ["Se", "1a", 0.8866, 0.4474, 0.7573]], "relaxed_in": "r²SCAN+rVV10", "starting_structure": "a calculated one from the Materials Project"}, "ground_state": {"method": "r²SCAN+rVV10", "program": "dft", "energy_above_hull_meV_per_atom": 0, "band_gap_eV": 2.25, "magnetic_order": "none"}, "notes_on_the_results": {"notes": ["The gap with spin–orbit coupling is HSE06's, less the 0.08 eV that the coupling takes from the gap in r²SCAN on this structure."]}, "run_times": {"this_property": ["HSE06 single point with band energies (10 atoms, 48 k-points, bands at 7 k-points): 74 s on 16 vCPUs (AMD EPYC).", "r²SCAN single point (10 atoms, 48 k-points): 21 s on 4 vCPUs (AMD EPYC).", "r²SCAN single point (10 atoms, 168 k-points): 16 s on 16 vCPUs (AMD EPYC).", "r²SCAN single point with band energies (10 atoms, 48 k-points, bands at 154 k-points): 21 s on 16 vCPUs (AMD EPYC).", "r²SCAN single point with band energies, 2 runs (10 atoms, 48 k-points): 25 s (bands at 30 k-points) and 26 s (bands at 44 k-points) on 4 vCPUs (AMD EPYC).", "r²SCAN+SOC single point with band energies (10 atoms, 48 k-points, with a search for the band edges over many further k-points): 77 s on 16 vCPUs (AMD EPYC).", "Together these used 55 vCPU-minutes.", "Of these, the runs added for a study of the band edges with spin–orbit coupling (methods run: r²SCAN, r²SCAN+SOC) used 35 vCPU-minutes.", "A calculation may also rest on runs that weren't added for it."]}}